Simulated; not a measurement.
{"formula": "Mg2SnBi", "space_group": "P4/mmm", "property": "Mössbauer parameters", "of": {"nucleus": "119Sn"}, "method": {"name": "r²SCAN+rVV10", "program": "dft", "known_error": "In our tests its isomer shifts missed 27 measured ones by 0.12 mm/s on average, and its splittings were typically a quarter off, and too large for tin(II)."}, "notes": ["The parameters are for atoms at rest. Velocities are for the γ ray of 23.87 keV. The splitting has the sign of eQVzz, for the excited level's tabulated quadrupole moment Q of −132 mb (Stone, IAEA, INDC(NDS)-0833, 2021).", "The isomer shift is against CaSnO₃ or SnO₂, from the density at the nucleus by a straight line that is fitted to the measured shifts of 27 sites. How well it ranks similar crystals hasn't been tested.", "Spin–orbit coupling is left out, which can move the gradients at and beside Sn and Bi. In our tests it moved some heavy elements' by next to nothing, and Bi's in Bi₂Se₃ by over half."], "structure": {"cell": {"a": 4.868, "c": 4.175}, "sites": [["Mg", "2e", 0, 0.5, 0.5], ["Sn", "1a", 0, 0, 0], ["Bi", "1c", 0.5, 0.5, 0]], "relaxed_in": "r²SCAN+rVV10", "starting_structure": "a calculated one from the Alexandria database"}, "values": {"sites": {"Sn": {"isomer_shift_mm_per_s": 2.59, "quadrupole_splitting_mm_per_s": 0.69, "Vzz_1e21_V_per_m2": -8.3, "asymmetry": 0, "Vzz_axis": "along c"}}}, "ground_state": {"method": "r²SCAN+rVV10", "program": "dft", "energy_above_hull_meV_per_atom": 161, "magnetic_order": "none"}, "notes_on_the_results": {"notes": ["By Löwdin's projections, Sn's valence shell holds 1.83 s and 3.34 p electrons, of which the p orbital along the axis of Vzz holds 1.28 electrons, and the two across it 1.03 each on average. These counts move charge from anions to cations, so they compare only between sites with like neighbours, and to about 0.03 electron. In our tests such counts followed large changes of a gradient, but not always those of about 10%. In a few test crystals an s electron was worth about +3.6 mm/s of shift, and a p electron −0.4."]}, "run_times": {"this_property": ["r²SCAN+rVV10 single point with electric field gradients, 2 runs (4 atoms): 7 s (4,056 k-points) and 11 s (9,728 k-points) on 16 vCPUs (AMD EPYC).", "r²SCAN+rVV10 single point (4 atoms, 2,178 k-points): 17 s on 4 vCPUs (AMD EPYC).", "Together these used 5.9 vCPU-minutes."]}}